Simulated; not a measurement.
{"formula": "BeH2", "space_group": "Ibam", "property": "effective masses", "method": {"name": "r²SCAN without spin–orbit coupling or phonons, as the bare bands' conductivity masses, averaged over each edge's carriers at 300 K", "program": "Our DFT code and BoltzTraP2 26.3.1", "known_error": "In our tests against HSE06 with spin–orbit coupling, r²SCAN's mean masses were 8% off for the electrons of 12 semiconductors and 13% off for the holes of nine, which were mostly too light."}, "notes": ["A carrier's mass is the harmonic mean over directions.", "The distance to the next band is the least at one k-point, among the states within 0.1 eV of the edge.", "Coordinates of k are in the reciprocal axes of the conventional cell.", "The remaining notes are on the crystal's structure and ground state.", "The gap in r²SCAN is typically 20 to 30% too narrow, by our tests."], "caution": "The crystal's structure or ground state is in some doubt; see the notes after the results.", "structure": {"cell": {"a": 4.102, "b": 8.953, "c": 7.635}, "sites": [["Be", "4a", 0, 0, 0.25], ["Be", "8j", 0.1225, 0.1681, 0], ["H", "8j", 0.2228, 0.8109, 0], ["H", "16k", 0.2252, 0.0883, 0.1518]], "relaxed_in": "r²SCAN", "starting_structure": "a measured one from the Crystallography Open Database"}, "values": {"electron_mass_mₑ": 0.55, "electron_masses_by_direction_mₑ": {"along a": 0.25, "along c": 1.3, "along b": 1.5}, "electron_density_of_states_mass_mₑ": 0.79, "effective_density_of_conduction_states_at_300_K_per_cm3": 1.7e+19, "conduction_bottom_at": "zone-boundary point k = (0, 1, 0)", "distance_to_the_next_conduction_band_eV": 0.78, "hole_mass_mₑ": 1.3, "hole_masses_by_direction_mₑ": {"along a": 1.1, "along b": 1.2, "along c": 1.6}, "hole_density_of_states_mass_mₑ": 2.2, "effective_density_of_valence_states_at_300_K_per_cm3": 8.3e+19, "valence_top_at": "zone-boundary point k = (0, 1, 0)", "distance_to_the_next_valence_band_eV": 0.02}, "ground_state": {"method": "r²SCAN", "program": "our DFT code", "energy_above_hull_meV_per_atom": 0, "magnetic_order": "none"}, "notes_on_the_results": {"notes": ["The remaining notes are on the crystal's structure and ground state.", "Only estimates put some other structures of this formula higher, so one may still be lower. They rest partly on a stored DFT result in ABINIT's r²SCAN, shifted by a fit to the scale of our DFT code's r²SCAN, and partly on a structure that a learned potential relaxed, and DFT didn't."]}, "run_times": {"this_property": ["Our DFT code, r²SCAN single point with band energies (18 atoms, 81 k-points, bands at 71 k-points): 7 s on 4 vCPUs (AMD EPYC).", "Our DFT code, r²SCAN single point with band energies, 5 runs (18 atoms, 81 k-points): from 4 s (bands at 284 k-points) to 6 s (bands at 320 k-points) on 16 vCPUs (AMD EPYC), summing to 25 s.", "BoltzTraP2, band interpolation and Boltzmann transport (18 atoms, 6 bands, 750 irreducible k-points): 32 s on 4 vCPUs (Intel Xeon).", "Together these used 9.3 vCPU-minutes."]}}